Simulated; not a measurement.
{"formula": "Au", "space_group": "Im-3m", "property": "surface energy and work function", "of": {"face": "(1 0 0)", "termination": "half a plane of Au, with Au at 1.64 Å beneath it as cut"}, "method": {"name": "r²SCAN on a slab", "program": "dft", "known_error": "In our r²SCAN tests, work functions were 0.2 eV too low on average and up to 0.7 (37 faces of 16 crystals), and five elements' mean surface energies within 21% of measurement; compounds' are untested."}, "notes": ["The surface stress is rough: in our test on one face of a metal, it went from 0.8 to 1.9 N/m with the mesh and the thickness.", "The cut leaves half of one plane on each side, and a face that ends in a whole plane can have very different values.", "The cut breaks 65.1 Au–Au (2.84 to 3.28 Å) bonds per nm², for the two new faces together.", "The slab is bare and stoichiometric. A learned potential (PET-OMat) chose its cut and starting positions, from which r²SCAN relaxed it. A reconstruction may have been missed, and no other thickness was tried.", "The values leave out spin–orbit coupling."], "caution": "The crystal's structure or ground state is in some doubt; see the notes after the results.", "structure": {"cell": {"a": 3.278}, "sites": [["Au", "2a", 0, 0, 0]], "relaxed_in": "r²SCAN", "starting_structure": "a calculated one from the Materials Cloud three-dimensional crystals database, as copied in the data set Massive Atomic Diversity", "slab": {"atoms": 20, "thickness_A": 16.4, "surface_cell": {"a": 3.28, "b": 6.56, "gamma": 90.0}}}, "values": {"surface_energy_J_per_m2": 1.12, "work_function_eV": 4.97, "tensile_surface_stress_averaged_over_directions_N_per_m": 1.2, "outer_atoms_move_out_from_slab_middle_A": {"Au": -0.42}}, "measured": ["Measured on Au (Fm-3m): mean surface energy 1.41 J/m² (at melting point, in vacuum, zero creep).", "Measured on Au (Fm-3m): mean surface energy 1.35 J/m² (solid-vapor).", "Measured on Au (fcc, Fm-3m): work function 5.22 eV (single crystal, (100) face).", "Measured on Au (Fm-3m): work function 5.22 eV ((100) face)."], "ground_state": {"method": "r²SCAN", "program": "dft", "energy_above_hull_meV_per_atom": 20, "magnetic_order": "none"}, "notes_on_the_results": {"notes": ["Another cut of this face gives 1.14 J/m².", "The remaining notes are on the crystal's structure and ground state.", "Another structure of this formula, one from the Materials Project in space group Fm-3m, lies 20 meV per atom below the crystal."]}, "run_times": {"this_property": ["The learned potential PET-OMat, first guess at the structure, which DFT may not use (1 atom): 8 s on 4 vCPUs (AMD EPYC).", "The learned potential PET-OMat, screening and relaxations of candidate slabs, 3 runs (at most 112 atoms): from 17 s (1 face) to 62 s (7 faces) on 16 vCPUs (AMD EPYC), summing to 1.7 min.", "r²SCAN relaxation in a fixed cell, 5 runs (cell with vacuum): from 7 s (7 atoms, 169 k-points, 3 steps) to 56 s (24 atoms, 52 k-points, 7 steps) on 16 vCPUs, summing to 2.0 min.", "r²SCAN single point, 5 runs: from 16 s (2 atoms, 5,880 k-points) to 43 s (24 atoms, 120 k-points, cell with vacuum) on 16 vCPUs (AMD EPYC), summing to 2.1 min.", "r²SCAN single point, 5 runs: from 19 s (1 atom, 11,200 k-points) to 43 s (1 atom, 11,760 k-points) on 4 vCPUs (AMD EPYC), summing to 2.4 min.", "Together these used 1.7 vCPU-hours.", "These runs were for 5 cuts of its faces together."]}}